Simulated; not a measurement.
{"film": "amorphous InGaZnO₄ of low density (4.75 g/cm³)", "defect": "an oxygen vacancy", "method": "Plane-wave PAW DFT in VASP 6.6.1, with the potentials In_d, Ga_d_GW, Zn, O and H, at 450 eV, in a periodic amorphous cell of about 72 metal atoms, made self-consistent at the one k-point (¼, ¼, ¼). Each run begins with a rough one in PBEsol, which in a charged cell gives a BRMIX warning, as it starts from neutral atoms. Every run is a single point at a structure that r²SCAN relaxed in our DFT code, in a cell that a learned potential had quenched. A defect's structure is a minimum from a search about one site. It needn't be the lowest there, nor its charge the stable one. The cell has one defect for about 100 O, and a uniform background cancels any charge. Its O are matched to the perfect film's by the least movement, which also names any vacant site, and a distance from the defect is from the nearest of that site and its H. r²SCAN and LAK are meta-GGAs, and HSE06 is a screened hybrid. A shift is a core electron's binding energy, as XPS sees it, less its element's mean in the perfect cell. An initial-state shift has no hole, and is that of the depth of r²SCAN's 1s level, for the metals too. A shift with the hole comes from the cost in total energy of taking an electron from one atom's O 1s, In 3d, Ga 2p or Zn 2p shell and out of the cell, while the valence electrons relax, without spin, and the atoms and the other core electrons are held. That cost less the 1s level's depth is set against its mean over eight O, or two atoms of that metal, drawn at random from the perfect cell, and the difference is added to the initial-state shift. A defect's cell is aligned with the perfect one on the levels of the half of the atoms that lie furthest from the defect. The atoms described are any hydroxyl's O, the nearest metal to any H on metal and, where electrons are trapped, the nearby metal or pair of metals whose spheres gain most s electrons in r²SCAN. Beside an H, those must also match the metals that hold the electrons in our DFT code. If that leaves no O or no metal, the most changed one is added, which is that within 4 Å whose 1s level the defect moves most, up or down. In, Ga and Zn count as bonded to O within 2.65, 2.35 and 2.5 Å, and to H within 2.45, 2.2 and 2.25, and H to O within 1.3.", "film's_making": "The film is modelled by 8 cubic, periodic and stoichiometric cells of 168 atoms, with no surface and no hydrogen of their own. A learned potential cooled each from a melt, at 10 K/ps from 1,900 to 700 K, in a swollen box that it then released, which left it less dense, with wider voids. r²SCAN relaxed the cells to zero pressure, though a cube keeps a shear stress of about 1 GPa, and aged them: it put a vacancy (neutral, and +2) or a proton at each O, or a hydride beside each metal atom, relaxed, undid that and relaxed again, and kept any form that was over 0.04 eV lower with no O–O or metal–metal bond. A wider search can still find lower ones. A sputtered or ALD film isn't made so, and its structure may differ.", "known_errors": "An initial-state shift can have the wrong sign beside a defect: in our first 450 or so defects, r²SCAN's hole added 0.4 to 1.0 eV at a hydroxyl, and took 0.3 to 1.0 eV from a metal with trapped electrons, 0.2 ± 0.1 from a hydride's metal and 0.1 ± 0.2 from an O beside a vacancy. Beside a charged defect that was alone, with no free carriers, the shifts would be roughly 0.2 eV higher for each positive charge and lower for each negative one, which can be 100% of them, and that isn't added. The few drawn atoms leave the zero of the shifts with a hole unsure by about 0.04 eV, or 8% of a shift of 0.5 eV. In five defects' cells, a cutoff of 600 eV or four k-points moved r²SCAN's shifts by at most 0.01 eV, or 2% of their mean size. Between gases, such shifts were within about 5% of those of PySCF with all electrons, though each metal had only two or three gases. No larger cell was tried, and no second code has repeated a film.", "lab_check": "Against hydroxyls' measured O 1s shifts in eight crystalline hydroxides and oxyhydroxides, r²SCAN's were 14% (0.16 eV) off on average, mostly too small, which passes our bar of 25%. LAK's and HSE06's were 12% off. In amorphous InGaZnO₄, ZnGa₂O₄ and ZnAl₂O₄, seven separations of O 1s from a metal's line, less the same in that metal's own oxide, were 92% (0.23 eV) off in r²SCAN, which misses that bar, though the sources themselves scatter by 0.1 to 0.3 eV. The shifts of metal–metal bonds in GaSe and InSe had the right sign and were 33% too small, but are too few for a test. No shift at a vacancy or a hydride was checked.", "series": "XPS shifts: oxygen vacancies in amorphous InGaZnO₄ of low density (4.75 g/cm³)", "cell": {"name": "cell 7, site 124", "atoms_with_no_defect": "In24 Ga24 Zn24 O96", "side_Å": 13.74, "film's_density_g/cm³": 4.75}, "charge": "+2", "metals_about_the_vacant_site_in_the_perfect_film": "In3Ga", "atoms_within_4_Å_of_the_defect_or_described_below,_by_their_numbers_in_this_cell,_xyz_in_Å": "the vacant site: 0.00 0.00 0.00; O 115: -1.44 -0.47 -0.44; In 0: -1.38 0.78 1.27; O 109: 0.42 0.38 2.09; Ga 40: -0.45 -1.40 -1.64; In 1: 1.54 1.34 -1.32; O 94: 0.93 -0.43 -2.45; O 143: 2.64 -0.20 -0.22; O 90: -0.18 2.51 -1.06; In 12: 2.07 -0.84 1.76; O 77: 0.26 -2.96 -1.07; O 125: -2.13 -1.47 2.04; O 72: 2.04 2.57 0.39; O 159: -0.78 2.93 1.54; O 136: 1.22 -2.80 1.67; Zn 71: -0.71 -2.87 1.94; In 14: -3.25 -1.42 0.23; Zn 49: 2.63 -1.32 -2.07; Ga 37: 0.45 3.57 0.35; O 97: -3.50 0.85 0.46; Zn 70: 1.01 1.75 3.24; O 138: -1.58 -1.62 -3.08", "about_this_form": ["A wider search in r²SCAN has since found a lower form at this site and charge."], "atoms": [{"line": "O 1s of atom 115", "is": "the most changed O within 4 Å", "neighbours_(and_how_many_O_each_metal_has)": "Ga at 1.81 Å (4 O), In at 2.12 Å (6 O), In at 2.15 Å (6 O)", "from_the_defect_Å": 1.58, "in_the_perfect_film": "Ga at 1.93 Å (5 O), Zn at 2.09 Å (4 O), Zn at 2.09 Å (4 O), In at 2.17 Å (6 O)", "moved_from_there_Å": 1.41, "initial-state_shift_in_r²SCAN_eV": -0.19, "of_which_the_change_from_the_perfect_film_eV": -0.43, "shift_with_the_hole_eV": {"r²SCAN": -0.29, "LAK": -0.26, "HSE06": -0.28}}, {"line": "Ga 2p of atom 40", "is": "the most changed metal within 4 Å", "neighbours": "O at 1.80, 1.81, 1.84 and 1.88 Å; nearest metal In at 2.99 Å", "from_the_defect_Å": 2.21, "in_the_perfect_film": "O at 1.83, 1.90, 1.93, 1.97 and 2.15 Å; nearest metal Zn at 2.90 Å", "moved_from_there_Å": 0.22, "initial-state_shift_in_r²SCAN_eV": -0.45, "of_which_the_change_from_the_perfect_film_eV": -0.47, "shift_with_the_hole_eV": {"r²SCAN": -0.5, "LAK": -0.48, "HSE06": -0.55}}], "other_atoms_within_4_Å": {"columns": "the atom (and its neighbours), its distance from the defect in Å, its initial-state shift in r²SCAN, and the change in that from the perfect film, in eV", "rows": ["In 0 (6 O) 2.03 -0.20 0.05", "O 109 (In2Zn) 2.17 -0.27 0.07", "In 1 (5 O, was 6 O) 2.43 0.10 0.31", "O 94 (In2GaZn) 2.66 0.35 0.09", "O 143 (In2Zn2) 2.66 0.45 0.20", "O 90 (InGa2) 2.73 0.11 0.37", "In 12 (5 O) 2.84 0.52 0.01", "O 77 (In2Ga) 3.16 -0.28 -0.11", "O 125 (In2Zn2) 3.30 -0.08 -0.27", "O 72 (InGa2) 3.30 -0.09 0.04", "O 159 (In2Ga) 3.40 -0.22 0.10", "O 136 (In2Zn2) 3.48 0.44 -0.09", "Zn 71 (4 O) 3.53 0.11 -0.07", "In 14 (6 O) 3.56 0.40 0.02", "Zn 49 (4 O) 3.60 0.31 0.02", "Ga 37 (4 O) 3.62 -0.57 0.12", "O 97 (In2GaZn) 3.63 0.42 -0.10", "Zn 70 (3 O) 3.82 0.45 -0.36", "O 138 (InGaZn, was In2GaZn) 3.82 -0.27 -0.09"]}, "initial-state_shifts_in_r²SCAN_of_the_cell's_95_O": {"mean_change_from_the_perfect_film_of_the_12_within_4_Å_eV": -0.02, "greatest_eV": {"here": 0.77, "at_the_same_sites_in_the_perfect_film": 0.76}, "number_over_+0.8_eV": {"here": 0, "at_the_same_sites_in_the_perfect_film": 0}}, "rough_addition_to_the_shifts_beside_the_defect_if_it_were_alone,_with_no_background_or_free_carriers,_as_a_point_charge_in_the_film's_calculated_static_permittivity_eV": 0.62, "mean_seconds_for_one_hole_on_16_vCPUs,_with_the_last_two_starting_from_r²SCAN's_orbitals": {"the start in PBEsol": 284, "r²SCAN": 501, "LAK": 532, "HSE06": 2750}, "run_times": ["r²SCAN ground state, with core levels and field gradients, in VASP, 2 runs (167 to 168 atoms): 931 to 976 s each on 16 vCPUs (AMD EPYC).", "single points with a core hole in r²SCAN, then LAK, then HSE06, in VASP, 2 runs (167 atoms): 3,078 to 5,061 s each on 16 vCPUs (AMD EPYC, Intel Xeon).", "LAK ground state, with core levels and field gradients, in VASP (167 atoms): 1,159 s on 16 vCPUs (AMD EPYC).", "HSE06 ground state, with core levels and field gradients, in VASP (167 atoms): 3,136 s on 16 vCPUs (AMD EPYC)."]}